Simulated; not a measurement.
{"formula": "La2CoIrO6", "space_group": "P2_1/c", "property": "relaxed structure and formation energy", "method": {"name": "r²SCAN", "program": "Our DFT code, and our DFT code for spin–orbit coupling, in r²SCAN's locally collinear form", "known_error": "On oxides and halides in our tests, it missed measured formation enthalpies by 0.07 eV per atom and volumes by 1% on average. Its competing phases and elements may have used one too. Put on one zero, their energies agreed within 0.13 meV per atom in nine of ten, but about one magnetic run in fifty ended in another state."}, "notes": ["A learned potential took the relaxation's first steps, and DFT finished it. No distortion of lower symmetry was looked for, except any that an order of spins or orbitals brings, so the crystal may be unstable against one.", "The values with spin–orbit coupling rest on a further run, with no atom moved and the spins started along c. All the others leave it out. In our tests on six compounds, our DFT code and VASP differed by 0.01 eV per atom on average in the coupling's effect on the formation energy.", "The hull is built from a list of measured and predicted phases of these elements, in the same method. Most of those were relaxed by a learned potential and then loosely by DFT, which in a few left the potential's cell as it was.", "In our tests the cohesive energies of 22 transition metals missed by 0.4 eV per atom on average, and a compound carries its elements' errors in proportion.", "A label such as O1 counts that element's sites, in the structure's order.", "Our list of phases has no other structure of this formula, so none was compared.", "Its two gaps alone don't show whether spin–orbit coupling has inverted the bands.", "Without a U, r²SCAN can turn an insulating oxide or halide with moments into a metal.", "The magnetic orders were compared without spin–orbit coupling, which is strong on Ir, and can change which is lowest.", "r²SCAN can give a metal moments that are too large, or that the real one lacks, and can choose the wrong order."], "caution": "Some of these results are doubtful; see the notes after them.", "values": {"formation_energy_eV_per_atom": -2.407, "energy_above_hull_meV_per_atom": 27, "cohesive_energy_eV_per_atom": 6.08, "band_gap_eV": 0.0, "states_at_fermi_level_per_eV_per_atom": 0.2, "unenhanced_sommerfeld_coefficient_mJ_per_K2_per_mol_of_atoms": 0.48, "density_g_per_cm3": 8.34, "volume_Å3_per_atom": 12.45, "magnetic_order": "ferromagnetic", "kind_of_order_is_decided_in_this_method": true, "net_moment_μB_per_formula_unit": 4.0, "formation_energy_with_spin_orbit_eV_per_atom": -2.423, "band_gap_with_spin_orbit_eV": 0.16, "dimensions_of_bonding": 3, "is_polar": false, "nearest_neighbours_Å": {"Co–O": 2.01, "Ir–O": 2.01, "La–O": 2.42}, "neighbours": {"La": "8 O at 2.42 to 2.72 Å [1 more O at 3.14 Å]", "Co": "6 O (2 at 2.01, 2 at 2.08 and 2 at 2.09 Å) [CoO₆ octahedron]", "Ir": "6 O (2 at 2.01, 2 at 2.04 and 2 at 2.05 Å) [IrO₆ octahedron]", "O1": "1 Ir at 2.04 Å, 1 Co at 2.09 Å (Ir–O–Co 151°) and 3 La (1 at 2.42, 1 at 2.62 and 1 at 2.72 Å)", "O2": "1 Ir at 2.05 Å, 1 Co at 2.08 Å (Ir–O–Co 151°) and 3 La (1 at 2.43, 1 at 2.68 and 1 at 2.71 Å)", "O3": "1 Co at 2.01 Å, 1 Ir at 2.01 Å (Co–O–Ir 153°) and 2 La at 2.43 and 2.51 Å"}, "shortest_distances_of_other_pairs_Å": {"La–Co": 3.23, "La–Ir": 3.25, "La–La": 3.88, "Co–Ir": 3.9}, "lowest_mixture_of_other_formulas": [{"formula": "La5Ir2O12", "space_group": "C2/m", "share_of_atoms": 0.691, "formation_energy_eV_per_atom": -2.809, "structure_is_from": "Alexandria"}, {"formula": "Co3O4", "space_group": "Fd-3m", "share_of_atoms": 0.191, "formation_energy_eV_per_atom": -1.364, "structure_is_from": "the Materials Project"}, {"formula": "LaCoO3", "space_group": "Pnma", "share_of_atoms": 0.091, "formation_energy_eV_per_atom": -2.56, "structure_is_from": "our own calculations"}, {"formula": "Ir", "share_of_atoms": 0.027}], "energy_above_that_mixture_meV_per_atom": 27}, "measured": ["Measured: band gap 0.26 eV (thermal activation of resistivity)."], "structure": {"cell": {"a": 5.496, "b": 5.803, "c": 9.506, "beta": 124.78}, "sites": [["La", "4e", 0.2328, 0.055, 0.7484], ["Co", "2a", 0, 0, 0], ["Ir", "2d", 0.5, 0, 0.5], ["O", "4e", 0.1584, 0.203, 0.4543], ["O", "4e", 0.265, 0.7043, 0.4588], ["O", "4e", 0.33, 0.0216, 0.2494]], "relaxed_in": "r²SCAN", "before_relaxation": {"source": "a calculated one from the Materials Project", "space_group": "P2_1/c", "cell": {"a": 5.515, "b": 5.664, "c": 9.583, "beta": 125}, "sites": [["La", "4e", 0.2368, 0.0568, 0.7494], ["Co", "2a", 0, 0, 0], ["Ir", "2d", 0.5, 0, 0.5], ["O", "4e", 0.1467, 0.2093, 0.4529], ["O", "4e", 0.2477, 0.6975, 0.4535], ["O", "4e", 0.3326, 0.0188, 0.2428]]}}, "notes_on_the_results": {"notes": ["The states at the Fermi level are averaged over about 0.1 eV. Its bands overlap so little that this average may be what gives it most of them, so they and the Sommerfeld coefficient are only rough.", "The formation energy is relative to double hcp La, ferromagnetic fcc Co (lower in r²SCAN than its usual form), fcc Ir and O₂ molecules.", "The relaxed crystal is itself among the listed phases, one from the Materials Project, and the Materials Project or the COD lists a sample in its space group.", "It has no gap, as the valence and conduction bands overlap, by at least 0.14 eV.", "The run with the coupling has a gap of 0.16 eV, and the ground state has none without it, where one under 0.05 eV counts as none. With the coupling, single spins ended up to 41° from their starting order and axis, so its changes include that.", "With spin–orbit coupling, Ir's spin density can point many ways within each atom, and r²SCAN has no unique form for that. The run with it takes the locally collinear form, which follows the spin's direction at each point. The gap and Ir's spin can depend strongly on that choice, and on the code. The projected form, which is our DFT code's default and takes only the spin along one axis, tends to give narrower gaps, and the multicollinear form wider ones. None is known to be the most accurate. We haven't tested this form's energies or densities of states against another code."]}, "run_times": {"relaxation_and_ground_state": ["Our DFT code, r²SCAN single point, 10 runs (spin-polarised): from 22 s (20 atoms, 120 k-points, light settings) to 1.8 min (40 atoms, 54 k-points, light settings) on 4 vCPUs, summing to 10 min.", "Our DFT code, r²SCAN single point, 6 runs (light settings): from 5 s (20 atoms, 120 k-points) to 41 s (40 atoms, 60 k-points, spin-polarised) on 16 vCPUs (AMD EPYC), summing to 2.2 min.", "Our DFT code, r²SCAN single point, 7 runs (spin-polarised): from 4 s (40 atoms, 60 k-points, light settings) to 6 s (40 atoms, 192 k-points) on one H100 GPU, summing to 32 s.", "Our DFT code, r²SCAN relaxation (20 atoms, 150 k-points, spin-polarised, 8 steps): 43 s on 16 vCPUs (AMD EPYC).", "Our DFT code, r²SCAN relaxation, 2 runs: 4 s (20 atoms, 160 k-points, 7 steps) and 8 s (40 atoms, 96 k-points, spin-polarised, 8 steps) on one H100 GPU.", "Our DFT code, r²SCAN single point (20 atoms, 120 k-points, spin-polarised, light settings): 2.7 min on 4 vCPUs (Intel Xeon Platinum 8488C).", "Our DFT code, r²SCAN single point (40 atoms, 54 k-points, spin-polarised, light settings): 4.8 min on 16 vCPUs (AMD EPYC).", "Our DFT code, r²SCAN single point (40 atoms, 60 k-points, spin-polarised, light settings): 73 s on one H100 GPU.", "Our DFT code, r²SCAN single point with band energies, 2 runs (20 atoms, 350 k-points, spin-polarised): 4 s (bands at 29 k-points) and 6 s (bands at 272 k-points) on one H100 GPU.", "Our DFT code, r²SCAN single point with band energies, 2 runs (20 atoms, 350 k-points, spin-polarised): 33 s (bands at 20 k-points) and 35 s (bands at 10 k-points) on 16 vCPUs.", "Our DFT code, r²SCAN single point with band energies (20 atoms, 72 k-points, bands at 16 k-points, with the density of states on a finer mesh, spin-polarised): 11 min on 4 vCPUs (Intel Xeon).", "Our DFT code, r²SCAN+SOC single point with band energies (20 atoms, 72 k-points, bands at 16 k-points, with a search for the band edges over many further k-points, with the density of states on a finer mesh): 27 min on 16 vCPUs (Intel Xeon).", "Together these used 11 vCPU-hours and 2.1 min of an H100."]}}